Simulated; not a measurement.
{"formula": "V4Cr3Al", "space_group": "P4/mmm", "property": "magnetic ordering temperature, exchange couplings and magnons", "method": {"name": "r²SCAN linear response, with a classical Monte Carlo", "program": "The DFT code and UppASD 6.0.2"}, "notes": ["The spins are turned slightly, with all the electrons free to relax, and the energy is mapped on E = −Σ J e·e over pairs of unit vectors, so a positive J favours parallel spins.", "The Curie–Weiss temperature is much rougher than an ordering temperature, and can have the wrong sign where couplings compete.", "A coupling's neighbours are the number of such pairs that an atom of its first site has, on average.", "An element's sites are numbered as they come in the structure.", "The remaining notes are on the crystal's structure and ground state.", "r²SCAN puts the magnetic metals Cr, Fe and Co too low in energy beside many of their compounds, so one that has been made can seem unstable, most of all where that element is among its competing phases.", "r²SCAN can give a metal moments that are too large, or that the real one lacks, and can choose the wrong order."], "caution": "Some of these results are doubtful; see the notes after them.", "values": {"curie_temperature_K": 957, "mean_field_temperature_K": 1390, "curie_weiss_temperature_K": -3020, "model_keeps_the_order": true, "magnon_bandwidth_meV": 733, "spin_wave_stiffness_meV_Å2": 10800, "exchange_stiffness_pJ_per_m": 18, "mean_spins_with_what_they_induce_μB": {"V": 1.01, "Cr1": 1.66, "Cr2": 1.64, "Cr3": 1.15}, "chief_couplings": [{"pair": "V–Cr1", "distance_Å": 2.52, "neighbours": 2, "spins": "opposed", "J_meV": -68.1}, {"pair": "V–Cr3", "distance_Å": 2.52, "neighbours": 2, "spins": "opposed", "J_meV": -62.2}, {"pair": "V–Cr2", "distance_Å": 2.61, "neighbours": 2, "spins": "opposed", "J_meV": -71.8}, {"pair": "V–V", "distance_Å": 2.81, "neighbours": 1, "spins": "parallel", "J_meV": -39.9}, {"pair": "V–V", "distance_Å": 2.97, "neighbours": 4, "spins": "parallel", "J_meV": -22.4}, {"pair": "V–V", "distance_Å": 3.12, "neighbours": 1, "spins": "parallel", "J_meV": -26.2}, {"pair": "Cr1–Cr2", "distance_Å": 2.96, "neighbours": 2, "spins": "parallel", "J_meV": -17.2}, {"pair": "Cr2–Cr3", "distance_Å": 4.19, "neighbours": 8, "spins": "parallel", "J_meV": -13.4}]}, "structure": {"cell": {"a": 4.195, "c": 5.926}, "sites": [["V", "4i", 0, 0.5, 0.2369], ["Cr", "1a", 0, 0, 0], ["Cr", "1b", 0, 0, 0.5], ["Cr", "1c", 0.5, 0.5, 0], ["Al", "1d", 0.5, 0.5, 0.5]], "relaxed_in": "r²SCAN", "starting_structure": "a calculated one from the Alexandria database"}, "ground_state": {"method": "r²SCAN", "program": "dft", "energy_above_hull_meV_per_atom": 96, "magnetic_order": "ferrimagnetic"}, "notes_on_the_results": {"notes": ["In this calculation it is a metal.", "All of one atom's couplings add up to: V +221, Cr1 +525, Cr2 +530, Cr3 +444 meV. In such a sum each counts as positive where it favours this order. The model fades them out between 12 and 24 Å, and each sum is of the faded ones, though the chief couplings are given whole. In the model, parallel spins lie 584 meV per spin above this order, with the structure held.", "In the model this order is stable against every small turn, so no spiral, canting or other order lies lower.", "Pairs with the small moments of V and Cr3 carry 95% of the couplings. Such moments change their size as they turn, which the model leaves out, so the temperatures are rough. Couplings that oppose this order cancel 44% of those that favour it. The Monte Carlo's figure is sensitive to errors in that share. In a ferrimagnet the Curie–Weiss temperature describes only the susceptibility far above the transition, and says little about the transition itself.", "The magnons are from linear spin-wave theory without anisotropy. The higher magnons would be broadened by the electrons' spin flips.", "The response is on a k-mesh of 864 points, with a smearing of 0.1 eV.", "A metal's distant couplings converge slowly. In our test on 142 metals of up to 16 atoms, by the force theorem, a k-mesh 1.5 times as fine, with the couplings faded out by 36 Å, changed the mean-field temperature by a median 1%. It changed those stiffnesses and magnon speeds that we would give as values by a median 3%, and one in ten by over 14%, and it reversed the order's stability against small turns in 9 of the metals."]}, "run_times": {"this_property": ["r²SCAN single point (8 atoms, 150 k-points, spin-polarised, light settings): 8 s on 4 vCPUs (AMD EPYC).", "r²SCAN single point with exchange couplings (8 atoms, 864 k-points, spin-polarised): 11 min on 8 vCPUs (Intel Xeon).", "UppASD, classical Heisenberg Monte Carlo temperature scan with the model's ground state and spin waves (7 spins and 13,698 couplings per cell, supercells of some thousands of spins): 14 min on 4 vCPUs (AMD EPYC).", "Together these used 2.4 vCPU-hours."]}}